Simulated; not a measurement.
{"formula": "Cr2(CN2)3", "space_group": "R-3c", "property": "dielectric response", "method": {"name": "r²SCAN finite displacements for the vibrations and the Born charges, by forces and Berry phases, and HSE06 perturbation theory for the electronic permittivity, at 0 K, in its magnetic order", "program": "dft", "known_error": "In our tests of this method on magnetic insulators in which HSE06 gave a value, most of them with a U, the electronic permittivity was typically 5% from the measured one (12 crystals, whose mean errors reached 10%), and the static one typically 7% (15, many measured at room temperature, whose mean errors reached 21%)."}, "notes": ["The indices and the reflectance, at normal incidence, hold well below the gap and above the vibrations, and the polarisability is by Clausius and Mossotti's relation. A single permittivity is a mean over directions, and the single index and the reflectance follow from the mean electronic permittivity. The principal indices are listed lowest first, and the birefringence is their spread.", "Tensors have x along a and y in the plane of a and b, and a Born tensor is that of the atom at its site's listed position, with a row for each direction of the field.", "The listed frequencies are harmonic, at Γ and transverse, with each degenerate set given once. Stability away from Γ wasn't calculated.", "The remaining notes are on the crystal's structure and ground state.", "r²SCAN can choose the wrong magnetic order, or give one to a crystal that really has none."], "caution": "Some of these results are doubtful; see the notes after them.", "values": {"static_permittivity": 9.92, "electronic_permittivity": 5.59, "ionic_permittivity": 4.32, "refractive_index": 2.37, "principal_refractive_indices": [1.96, 1.96, 3.017], "birefringence": 1.058, "reflectance_below_the_gap": 0.165, "electronic_polarisability_Å3_per_formula_unit": 17.6, "static_permittivity_tensor": [[5.63, 0, 0], [0, 5.63, 0], [0, 0, 18.5]], "electronic_permittivity_tensor": [[3.84, 0, 0], [0, 3.84, 0], [0, 0, 9.1]], "born_charges_e": [{"site": "Cr", "mean": 3.65, "tensor": [[2.85, 0.06, 0], [-0.06, 2.85, 0], [0, 0, 5.25]]}, {"site": "C", "mean": 1.92, "tensor": [[-0.14, 0, 0], [0, 0.33, -1.52], [0, -0.82, 5.57]]}, {"site": "N", "mean": -2.18, "tensor": [[-1.11, -0.31, -0.07], [-0.28, -0.89, 1.16], [-0.47, 1.01, -4.54]]}], "infrared_active_frequencies_cm-1": [77, 199, 252, 335, 371, 395, 402, 414, 458, 640, 647, 696, 1345, 2063, 2069], "permittivity_that_each_adds": [0.0, 0.16, 0.0, 0.27, 0.34, 2.28, 0.32, 0.07, 0.2, 0.09, 0.0, 0.06, 0.0, 0.48, 0.04], "other_optical_frequencies_cm-1": [192, 224, 231, 242, 264, 266, 291, 301, 326, 363, 367, 393, 396, 400, 411, 432, 436, 633, 645, 690, 709, 713, 1347, 1360, 1369, 2051, 2196], "highest_polar_longitudinal_frequency_cm-1": 2226}, "structure": {"cell": {"a": 5.497, "c": 27.957}, "sites": [["Cr", "12c", 0, 0, 0.1652], ["C", "18e", 0.3165, 0, 0.25], ["N", "36f", 0.0018, 0.3811, 0.5405]], "relaxed_in": "r²SCAN", "starting_structure": "a calculated one from the Materials Project"}, "ground_state": {"method": "r²SCAN", "program": "dft", "energy_above_hull_meV_per_atom": 51, "magnetic_order": "ferromagnetic"}, "notes_on_the_results": {"notes": ["Perturbation theory here doesn't take r²SCAN with spin, so the electronic permittivity is HSE06's, on the same structure. The field's k-mesh was a little too coarse. So HSE06's response is corrected by half of the change that PBEsol+U shows from that mesh to a converged one, since HSE06's electronic permittivity changed by about that share in our tests. Uncorrected, the mean electronic permittivity is 5.54.", "Of the 4.32 that the ions add to the mean permittivity, 2.28 comes from the vibration at 395 cm⁻¹ (kinetic energy 45% Cr, 44% N and 11% C) and 0.48 from that at 2063 cm⁻¹ (74% C and 26% N). The lowest vibration that adds 0.1 or more is at 199 cm⁻¹ (76% N and 23% C), and adds 0.16. The polar vibrations' mean frequency, weighted by what each adds and taken over inverse squares, is 398 cm⁻¹.", "The lowest optical vibration's kinetic energy is 56% Cr and 44% N, and the highest one's 70% C and 30% N.", "The structure's symmetry forbids piezoelectricity.", "For comparison, the crystal was relaxed again and calculated wholly in PBEsol, with a U of 2.8 eV on Cr. Its volume there is 0.2% smaller. That gives a mean electronic permittivity of 7.30 and a static one of 11.0, with the lowest vibration at 76 cm⁻¹. That relaxation, and any run in PBEsol with phonons or Berry phases, count in this record's times, but not in its values.", "The remaining notes are on the crystal's structure and ground state.", "Without a U, the gap in r²SCAN of a compound with moments on an open d shell can be several times too narrow."]}, "run_times": {"this_property": ["r²SCAN finite-difference Γ-point phonons with their ground state (22 atoms, 64 k-points, spin-polarised): 4.0 min on 16 vCPUs (AMD EPYC).", "r²SCAN single point with Berry-phase polarisation, 12 runs (22 atoms, 6×6×6 k-mesh, spin-polarised): 56 s to 3.1 min each on 16 vCPUs (AMD EPYC), summing to 29 min.", "HSE06 single point (22 atoms, 25 k-points, spin-polarised): 29 s on 16 vCPUs (AMD EPYC).", "HSE06 DFPT permittivity and Born charges with their ground state (22 atoms, 25 k-points, spin-polarised): 12 min on 32 vCPUs (AMD EPYC).", "PBEsol+U single point, 3 runs (22 atoms, spin-polarised): from 11 s (49 k-points) to 19 s (196 k-points) on 4 vCPUs (AMD EPYC), summing to 48 s.", "PBEsol+U single point with band energies, 8 runs (22 atoms, 196 k-points, spin-polarised): from 11 s (bands at 38 k-points) to 23 s (bands at 37 k-points) on 16 vCPUs (AMD EPYC), summing to 1.8 min.", "PBEsol+U DFPT permittivity and Born charges with their ground state, 2 runs (22 atoms, spin-polarised): 82 s (25 k-points) and 2.8 min (64 k-points, 256-point k-mesh for the field's response in a reduced basis) on 16 vCPUs (AMD EPYC).", "PBEsol+U relaxation (22 atoms, 49 k-points, spin-polarised, 6 steps): 8 s on 16 vCPUs (AMD EPYC).", "PBEsol+U DFPT Γ-point phonons, permittivity and Born charges with their ground state (22 atoms, 64 k-points, 256-point k-mesh for the field's response in a reduced basis, spin-polarised): 6.6 min on 16 vCPUs (AMD EPYC).", "Together these used 18 vCPU-hours."]}}